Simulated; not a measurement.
{"formula": "MnInAlF6", "space_group": "P312", "property": "quasiparticle band gap", "method": {"name": "G₀W₀ from r²SCAN, without phonons or spin–orbit coupling, but for the values that name the coupling", "program": "VASP 6.6.1", "known_error": "In our tests on 16 magnetic insulators of 3d metals, G₀W₀ from r²SCAN missed the measured gap, mostly an optical one, by 0.35 eV on average and by 1.1 at worst, and was usually too narrow."}, "notes": ["The d orbitals of Mn are filled as in the ground state, but neither r²SCAN nor G₀W₀ has a U.", "The least direct gap is taken within one spin.", "Excitations within a partly filled d shell can absorb light far below this gap.", "VASP gives the quasiparticle levels, in the ground state's magnetic order, and our own scripts extrapolate them in k-points and basis and interpolate them between k-points.", "Coordinates of k are in the reciprocal axes of the conventional cell.", "The remaining notes are on the crystal's structure and ground state.", "r²SCAN+U can choose the wrong magnetic order, or give one to a crystal that really has none."], "caution": "The crystal's structure or ground state is in some doubt; see the notes after the results.", "structure": {"cell": {"a": 5.339, "c": 5.838}, "sites": [["Mn", "1a", 0, 0, 0], ["In", "1d", "1/3", "2/3", 0.5], ["Al", "1e", "2/3", "1/3", 0], ["F", "6l", 0.3758, 0.065, 0.8232]], "relaxed_in": "r²SCAN+U (U = 1.7 eV on Mn)", "starting_structure": "a calculated one from the Alexandria database"}, "values": {"band_gap_eV": 6.72, "gap_type": "indirect", "valence_top_at": "near k = (0.33, 0.33, 0.23)", "conduction_bottom_at": "M", "least_direct_gap_eV": 6.96, "least_direct_gap_at": "M", "numerical_error_eV": 0.1, "band_gap_with_spin_orbit_eV": 6.7, "band_gap_in_r²SCAN_eV": 3.56, "distance_between_the_two_spins'_valence_tops_eV": 0.39, "distance_between_the_two_spins'_conduction_bottoms_eV": 0.14, "quasiparticle_weight_at_valence_top": 0.78, "quasiparticle_weight_at_conduction_bottom": 0.85}, "ground_state": {"method": "r²SCAN+U", "program": "our DFT code", "energy_above_hull_meV_per_atom": 50, "band_gap_eV": 4.0, "magnetic_order": "ferromagnetic", "kind_of_order_is_decided_in_this_method": false}, "notes_on_the_results": {"notes": ["Both edges belong to the majority spin.", "The valence top of the majority spin lies 0.39 eV above the other spin's, and the conduction bottom of the majority spin lies 0.14 eV below the other spin's. The two bottoms lie 0.04 eV apart in r²SCAN+U and 0.01 eV apart in r²SCAN.", "By their charge within the atoms' spheres, at the nearest k-points that were calculated, the states at the top are 61% Mn d and 22% F p, and those at the bottom 8% In p. Those at the other spin's bottom are 9% Mn d. At the bottom and the other spin's bottom, most of the charge lies between the spheres. At the k-points that were calculated, the lowest empty level with 35% or more of its charge in d orbitals lies 1.55 eV above the bottom. It has 43% in them, with most on Mn. In r²SCAN that margin is 0.59 eV. The bands are mixed, so counting d levels from another share moves G₀W₀'s margin, to 1.92 eV from 50%. In these runs r²SCAN's own gap is 3.56 eV. The electrons' permittivity ε∞, in the RPA on r²SCAN's orbitals, is 2.3 on the finest mesh. The quasiparticles' weights Z are 0.78 at the top and 0.85 at the bottom.", "Convergence: meshes of 3 and 8 k-points, with the screening and the empty bands cut off at 100 eV, put the two edge states 6.48 eV apart. Extrapolating the mesh changes that by −0.01 eV, and extrapolating the basis by +0.25 eV. These steps are numerical, and only their sum is G₀W₀'s gap. The basis's effect was found on a coarse mesh, with cutoffs of up to 380 eV, and carried to these states by a fit on their orbitals. The gap's numerical error is about ±0.10 eV, mostly from the basis. The error of the conduction bottoms' distance is about ±0.12 eV.", "With spin–orbit coupling and the spins along c, the gap is 6.70 eV, the two spins' conduction bottoms lie 0.14 eV apart and the lowest empty d level lies 1.55 eV above the bottom. The shifts are those of like states in self-consistent r²SCAN+U, at the edges' k-points and others near them in energy. That run has a U of 4 eV, starts from the collinear filling of the d orbitals, and tries no other.", "The remaining notes are on the crystal's structure and ground state.", "The magnetic order is undecided, since the lowest states are too close to rank with confidence.", "The gap depends on the order: in r²SCAN+U and on the same k-points, another state, with opposed spins and no net moment, has a gap that is 0.12 eV wider."]}, "run_times": {"this_property": ["Our DFT code, r²SCAN+U single point with band energies (9 atoms, 392 k-points, bands at 1 k-point, spin-polarised): 55 s on 4 vCPUs (Intel Xeon)."]}}